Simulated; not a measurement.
{"formula": "Ta6VMo5", "space_group": "Immm", "property": "electric field gradients and quadrupole couplings", "method": {"name": "r²SCAN", "program": "dft", "known_error": "In our tests on 74 crystals, none a known magnet or with a U, 83 quadrupole couplings lay typically 10% from the measured ones, but small ones can be far off, and in four salts with nearly degenerate d orbitals Fe's Mössbauer splittings were mostly 1.6 to 3 times too large."}, "notes": ["The gradients are for atoms at rest. Vzz is the tensor's principal value of largest size. A coupling is the size of eQVzz/h, for the isotope's tabulated quadrupole moment Q (Stone, IAEA, INDC(NDS)-0833, 2021). A site's number counts its element's sites in the structure's order.", "Spin–orbit coupling is left out, which can move the gradients at and beside Ta. In our tests it moved some heavy elements' by next to nothing, and Bi's in Bi₂Se₃ by over half.", "The gradients are those of the magnetic state, whose order, uneven filling of the orbitals or slight distortion can give a site a gradient or an asymmetry that the structure's symmetry forbids. Where it makes a site's atoms differ, the largest is given. An NQR line leaves out the hyperfine field of that order, which would split it.", "The remaining notes are on the crystal's structure and ground state.", "r²SCAN can give a metal moments that are too large, or that the real one lacks, and can choose the wrong order."], "caution": "Some of these results are doubtful; see the notes after them.", "structure": {"cell": {"a": 4.544, "b": 6.425, "c": 13.633}, "sites": [["Ta", "4g", 0, 0.2525, 0], ["Ta", "8l", 0, 0.2489, 0.3326], ["V", "2b", 0, 0.5, 0.5], ["Mo", "2c", 0.5, 0.5, 0], ["Mo", "4i", 0, 0, 0.1634], ["Mo", "4j", 0.5, 0, 0.3327]], "relaxed_in": "r²SCAN", "starting_structure": "a calculated one from the Alexandria database"}, "values": {"sites": {"Ta1": {"Vzz_1e21_V_per_m2": 4.35, "asymmetry": 0.65, "isotope": "181Ta", "quadrupole_coupling_size_MHz": 333, "highest_NQR_line_MHz": 68.2}, "Ta2": {"Vzz_1e21_V_per_m2": 3.67, "asymmetry": 0.39, "isotope": "181Ta", "quadrupole_coupling_size_MHz": 281, "highest_NQR_line_MHz": 59.3}, "V": {"Vzz_1e21_V_per_m2": 0.3, "asymmetry": 0.01, "Vzz_axis": "along b", "isotope": "51V", "quadrupole_coupling_size_MHz": 0.38, "highest_NQR_line_MHz": 0.081}, "Mo1": {"Vzz_1e21_V_per_m2": 0.73, "asymmetry": 0.08, "isotope": "95Mo", "quadrupole_coupling_size_MHz": 0.391, "highest_NQR_line_MHz": 0.117}, "Mo2": {"Vzz_1e21_V_per_m2": -0.48, "asymmetry": 0.15, "isotope": "95Mo", "quadrupole_coupling_size_MHz": 0.258, "highest_NQR_line_MHz": 0.077}, "Mo3": {"Vzz_1e21_V_per_m2": -0.39, "asymmetry": 0.09, "isotope": "95Mo", "quadrupole_coupling_size_MHz": 0.207, "highest_NQR_line_MHz": 0.062}}}, "ground_state": {"method": "r²SCAN", "program": "dft", "energy_above_hull_meV_per_atom": 14, "magnetic_order": "antiferromagnetic"}, "notes_on_the_results": {"notes": ["At V, a coarser mesh of k-points changes the gradient by 7%.", "By Löwdin's projections, V's d orbitals hold 3.84 electrons, and dxy + dx²−y² − (dxz + dyz)/2 − dz² is −0.01, with z along the axis of Vzz. These counts move charge from anions to cations, so they compare only between sites with like neighbours, and to about 0.03 electron. A positive imbalance makes Vzz more positive, but uneven p orbitals, which aren't counted, often outweigh it.", "At Ta1, Ta2, Mo1, Mo2 and Mo3, a coarser mesh of k-points may change the gradient by up to a quarter, or by 0.04 × 10²¹ V/m² where it is small."]}, "run_times": {"this_property": ["r²SCAN single point with electric field gradients, 2 runs (24 atoms, spin-polarised): 99 s (294 k-points) and 2.1 min (8×8×8 k-mesh) on 16 vCPUs (AMD EPYC).", "r²SCAN single point (24 atoms, 288 k-points, spin-polarised): 1.9 min on 16 vCPUs (AMD EPYC).", "Together these used 90 vCPU-minutes."]}}